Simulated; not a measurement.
{"formula": "Zr12In3Bi", "space_group": "Pmmm", "property": "electric field gradients and quadrupole couplings", "method": {"name": "r²SCAN", "program": "dft", "known_error": "In our tests on 74 crystals, none a known magnet or with a U, 83 quadrupole couplings lay typically 10% from the measured ones, but small ones can be far off, and in four salts with nearly degenerate d orbitals Fe's Mössbauer splittings were mostly 1.6 to 3 times too large."}, "notes": ["The gradients are for atoms at rest. Vzz is the tensor's principal value of largest size. A coupling is the size of eQVzz/h, for the isotope's tabulated quadrupole moment Q (Stone, IAEA, INDC(NDS)-0833, 2021, and for Bi arXiv:2503.19488). A site's number counts its element's sites in the structure's order. The gradients are calculated with harder PAW data than usual, which can change the gradients at elements other than Bi by about a tenth.", "Spin–orbit coupling is left out, which can move the gradients at and beside In and Bi. In our tests it moved some heavy elements' by next to nothing, and Bi's in Bi₂Se₃ by over half.", "The gradients are those of the magnetic state, whose order, uneven filling of the orbitals or slight distortion can give a site a gradient or an asymmetry that the structure's symmetry forbids. Where it makes a site's atoms differ, the largest is given. An NQR line leaves out the hyperfine field of that order, which would split it."], "caution": "Some of these results are doubtful; see the notes after them.", "values": {"sites": {"Zr1": {"Vzz_1e21_V_per_m2": 9.97, "asymmetry": 0.06, "isotope": "91Zr", "quadrupole_coupling_size_MHz": 42.4, "highest_NQR_line_MHz": 12.7}, "Zr2": {"Vzz_1e21_V_per_m2": 8.12, "asymmetry": 0.66, "isotope": "91Zr", "quadrupole_coupling_size_MHz": 34.6, "highest_NQR_line_MHz": 9.68}, "Zr3": {"Vzz_1e21_V_per_m2": 11.1, "asymmetry": 0.05, "isotope": "91Zr", "quadrupole_coupling_size_MHz": 47.3, "highest_NQR_line_MHz": 14.2}, "Zr4": {"Vzz_1e21_V_per_m2": 5.65, "asymmetry": 0.95, "isotope": "91Zr", "quadrupole_coupling_size_MHz": 24.1, "highest_NQR_line_MHz": 6.42}, "Zr5": {"Vzz_1e21_V_per_m2": 9.11, "asymmetry": 0.35, "isotope": "91Zr", "quadrupole_coupling_size_MHz": 38.8, "highest_NQR_line_MHz": 11.4}, "In1": {"Vzz_1e21_V_per_m2": -0.96, "asymmetry": 0.2, "isotope": "115In", "quadrupole_coupling_size_MHz": 17.8, "highest_NQR_line_MHz": 2.96}, "In2": {"Vzz_1e21_V_per_m2": 0.23, "asymmetry": 0.73, "isotope": "115In", "quadrupole_coupling_size_MHz": 4.21, "highest_NQR_line_MHz": 0.67}, "Bi": {"Vzz_1e21_V_per_m2": 2.32, "asymmetry": 0.59, "Vzz_axis": "along c", "isotope": "209Bi", "quadrupole_coupling_size_MHz": 23.7, "highest_NQR_line_MHz": 3.83}}}, "structure": {"cell": {"a": 5.653, "b": 5.656, "c": 11.337}, "sites": [["Zr", "2m", 0, 0.2502, 0], ["Zr", "2n", 0, 0.2451, 0.5], ["Zr", "2s", 0.5, 0, 0.1231], ["Zr", "2s", 0.5, 0, 0.3712], ["Zr", "4x", 0.2482, 0.5, 0.2483], ["In", "1f", 0.5, 0.5, 0], ["In", "2q", 0, 0, 0.2506], ["Bi", "1h", 0.5, 0.5, 0.5]], "relaxed_in": "r²SCAN", "starting_structure": "a calculated one from the Alexandria database"}, "ground_state": {"method": "r²SCAN", "program": "dft", "energy_above_hull_meV_per_atom": 25, "magnetic_order": "ferromagnetic"}, "notes_on_the_results": {"notes": ["By Löwdin's projections, Bi's p orbital along the axis of Vzz holds 1.22 electrons, and the two across it 1.23 each on average. These counts move charge from anions to cations, so they compare only between sites with like neighbours, and to about 0.03 electron. In our tests an imbalance of under 0.2 electron followed the gradient poorly.", "At Zr1, Zr2, Zr3, Zr4, Zr5, In1 and In2, a coarser mesh of k-points may change the gradient by up to a quarter, or by 0.04 × 10²¹ V/m² where it is small.", "Where the asymmetry is near 1, Vzz's sign and axis say little.", "The remaining notes are on the crystal's structure and ground state.", "DFT often gives a metal weak moments that the real one lacks, so this one's may not be real."]}, "run_times": {"this_property": ["r²SCAN single point with electric field gradients, 2 runs (16 atoms, spin-polarised, 800 eV cutoff): 2.4 min (252 k-points) and 9.1 min (512 k-points) on 16 vCPUs (Intel Xeon).", "r²SCAN single point (16 atoms, 252 k-points, spin-polarised): 1.7 min on 16 vCPUs (Intel Xeon).", "Together these used 3.5 vCPU-hours."]}}